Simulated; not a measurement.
{"property": "capture of carriers at a defect's level", "host": "monoclinic HfO₂", "formula": "HfO2", "space_group": "P2_1/c", "defect": "La on a site of Hf next to Sc on a site of Hf", "symbol": "La_Hf–Sc_Hf", "level": "(+1/0)", "series": ["Capture at the levels of La_Hf–Sc_Hf in monoclinic HfO₂", "Capture at the (+1/0) level of La_Hf in monoclinic HfO₂, alone and with a neighbouring defect", "Capture at the (+1/0) level of Sc_Hf in monoclinic HfO₂, alone and with a neighbouring defect"], "method": "Every value is calculated by DFT, and not measured, in our plane-wave PAW DFT code. Each is under its method's name: the screened hybrid HSE06; DD-r²SCAN, which is r²SCAN with a share of 1/ε∞ = 0.22 of unscreened exact exchange; the middle-range hybrid HISS; or plain r²SCAN, whose gap is too narrow. The cell has 144 sites, on r²SCAN's lattice, with one mean-value k-point and smooth cutoffs centred on 510 eV (HSE06 and HISS) and 540 eV (DD-r²SCAN and r²SCAN). Each charge's start came from a search of many sites, shapes and spins in r²SCAN and HSE06, on an earlier build. HSE06 relaxed those starts. To find two states that a downhill path joins, one charge's structure is then given the other charge and relaxed. Each method relaxed both states at those spins, and followed each along the line through the minima, with closed shells kept unpolarised. Lower electronic states were searched for at both minima's structures, and not at the other points. The points take a looser SCF tolerance than the default, which moved a test's energy by under 0.2 meV. Where the carrier leaves its orbital on the defect, the difference of the two curves is extended as a straight line. Levels have Kumagai and Oba's correction (Phys. Rev. B 89, 195205), and count from that method's own band edges. The ions beyond the cell are added, as a second vibration that a point charge displaces, to the relaxation energies, Huang–Rhys factors, light, barriers and cross-sections. Cross-sections follow Alkauskas, Yan and Van de Walle (Phys. Rev. B 90, 075202), on each method's anharmonic curves. All take HSE06's electron–phonon coupling with the bands within 26 meV of the edge, uncorrected for the cell's charge, and a point charge's Sommerfeld factor at HSE06's harmonic mean mass. That analysis is by our own code. There is no spin–orbit coupling, dispersion term, vibrational entropy or narrowing of the gap by vibrations.", "lab_check": {"result": "This kind missed most of the marks that were set before it was compared with measurements. Only its levels passed. The figures are HSE06's, mostly for Si, Ge and GaN, and no gate oxide or silicon nitride was checked.", "levels": "Passed in HSE06 and DD-r²SCAN, and missed in the other two. 55 of 57 were found, and missed by 0.13 eV on average (10% of the gap), and by up to 0.67. DD-r²SCAN's missed by 0.13, HISS's by 0.18 and r²SCAN's by 0.28. Differences within a host missed by 0.14 eV, which is 90% of their mean size, though those over 0.2 eV had the right sign in 93% of pairs. The only three in oxides (Ga₂O₃ and ZnO) were all about 0.4 eV too shallow (34 to 71% of their depth). HSE06's gaps of GaN and AlN are 8% too narrow, and the other hybrids' 5 to 16% too wide. Oxides' gaps may be further off.", "relaxation_energies": "Missed. 20 were too large by 0.17 eV on average (53% of the measured mean), as an offset and not a factor, and the other hybrids' were larger still. In GaN about 0.07 eV of that comes from how the measured ones are defined. Changes within a host were good to 28%, and those over 0.1 eV had the right sign in 96% of pairs. Ten phonon energies were 37% too low, largely as they leave out the ions beyond the cell.", "light": "Missed. All 16 energies were too low, by 0.45 eV on average (17%; DD-r²SCAN's missed by 12% and HISS's by 11%) and by up to 1.3 in ZnO, though changes over 0.2 eV within a host all had the right sign. Ten widths in GaN were within 11% on average, but their order was unreliable.", "cross_sections": "Missed badly. 30 of 44 got a value. The 16 that release under three times their relaxation energy were off by a median factor of 10, and by up to 10⁵. The other 14 were off by a median factor of about 6,000, and by up to 10¹⁰ or more, nearly all too low, as were all 7 at attractive centres.", "barriers": "Missed. The cross-sections' own had a value for only 11, which missed by 0.02 eV on average, or as much as their size. Of the 16 classical barriers on the curves, 8 were under 0.1 eV, and the rest were 0.12 to 2.3 eV. So a high barrier or a small cross-section here doesn't show that the real capture is slow."}, "known_error": "A random sample, of 69 levels of 25 defects, was repeated in HSE06 in a cell about twice as large, at one k-point. In gaps over 2 eV the levels moved by 0.3% of the gap on average, the relaxation energies by 1.5% of their mean and the barriers by 5% of theirs. In narrower gaps those were 1.3%, 7% and 27%, the last mostly in a few cases. Cross-sections typically moved under twofold, but at worst by over 10⁵ (in Ge). By the later, fuller set of those repeats, about one in nine distances between the minima, and one in seven Huang–Rhys factors, moved by 10% or more. Searching 26 crossings in all coordinates changed their barriers by about 20% of their mean, and lowered 5 by over 0.1 eV. In a small cell, VASP's HSE06 repeated 172 sums of the two relaxation energies to 0.3% of their mean in the wider gaps, and to 0.5% in the narrower. In one more it ended in another electronic state, and was 55% higher. A barrier that rests on an extended curve is rough. Searching 61 defects again, with three times the random moves, found a lower state at 7 of their 183 stable charges (4%).", "definitions": "Q is the mass-weighted distance along the straight line from the higher charge's minimum (x = 0) to the lower's (x = 1). A charge's relaxation energy is its energy at the other's structure above its own minimum. Its phonon energy is from the cell's curvature along Q about that minimum, and its Huang–Rhys factor counts the phonons in its relaxation. A barrier on the curves is the least classical energy at which the two states meet, with the carrier at its band's edge. Tunnelling or a crossing off the line can make a real activation energy far lower, and a repulsive centre's field adds to it. Marcus's is (released − λ)²/4λ, for the mean relaxation energy λ, where the two are within twofold. A capture is inverted if it releases more than the final charge's relaxation energy. Light's energies are vertical ones, between the level and that band's edge. They're given where they lie in the gap and both charges keep the carrier on the defect, and don't show that it glows. A width is at half height, for a Gaussian. It takes one vibration along the line for all those in the cell, and so is narrower than they would give wherever soft and stiff ones both take part. A cross-section is for direct capture by many phonons alone, into one final structure, and is the coefficient over √(3kT/m), with the density-of-states mass. It leaves out capture through excited or hydrogen-like states, other vibrations, Auger capture and light, so a real one can be far larger. The carrier is taken to be in its band, though many oxides trap holes by themselves. A host's atom between the sites, with an empty site beside it, has sometimes just swung aside by about 1 Å, with its bonds whole. A small v is a vacancy.", "notes_with_values_in_HSE06_unless_they_name_another_method": ["In this host HSE06 traps a hole with no defect, about 0.11 eV from its band's edge. So a defect binds one only by as much as its level is deeper than that.", "Some of these results are doubtful; see the notes after them."], "band_gap_eV": {"HSE06": 5.72, "DD-r²SCAN": 6.58, "HISS": 6.58, "r²SCAN": 4.59}, "level_above_valence_band_eV": {"HSE06": 0.68, "DD-r²SCAN": 1.08, "HISS": 1.13, "r²SCAN": 0.0}, "distance_between_the_minima_u½Å": {"HSE06": 2.7, "DD-r²SCAN": 2.69, "HISS": 2.75, "r²SCAN": 2.23}, "longest_move_of_an_atom_Å": {"HSE06": 0.21, "DD-r²SCAN": 0.2, "HISS": 0.21, "r²SCAN": 0.17}, "part_of_each_relaxation_energy_from_ions_beyond_the_cell_eV": 0.28, "states": [{"charge": 1, "net_spin_μB": 1, "structure_in_HSE06": "One O lies between the sites, with 1 O at 1.30 Å, 1 Sc at 2.24 Å, 1 La at 2.72 Å and 1 Hf at 2.75 Å. One Sc lies 0.32 Å from a 7-fold site of Hf, with 7 O at 2.04 to 2.24 Å. One La lies on a 7-fold site of Hf, with 8 O at 2.21 to 3.18 Å. A 3-fold site of O is empty, 1.64 Å from the O, 2.30 Å from the Sc and 1.87 Å from the La.", "relaxation_is_a_rough_one_from_an_extended_curve_in": "HSE06, DD-r²SCAN and r²SCAN", "relaxation_energy_eV": {"HSE06": 1.18, "DD-r²SCAN": 1.29, "HISS": 1.42, "r²SCAN": 0.89}, "phonon_energy_meV": {"HSE06": 35, "DD-r²SCAN": 36, "HISS": 37, "r²SCAN": 28}, "Huang_Rhys_factor": {"HSE06": 29.0, "DD-r²SCAN": 31.0, "HISS": 34.0, "r²SCAN": 25.0}}, {"charge": 0, "net_spin_μB": 0, "structure_in_HSE06": "One O lies between the sites, with 1 O at 1.44 Å, 1 Sc at 2.08 Å, 1 La at 2.57 Å and 1 Hf at 2.74 Å. One Sc lies on a 7-fold site of Hf, with 7 O at 2.08 to 2.17 Å.", "relaxation_energy_eV": {"HSE06": 1.48, "DD-r²SCAN": 1.53, "HISS": 1.62, "r²SCAN": 1.11}, "phonon_energy_meV": {"HSE06": 38, "DD-r²SCAN": 39, "HISS": 39, "r²SCAN": 38}, "Huang_Rhys_factor": {"HSE06": 35.0, "DD-r²SCAN": 36.0, "HISS": 37.0, "r²SCAN": 25.0}}], "electron_capture": {"reaction": "La_Hf–Sc_Hf(+1) + e⁻ → La_Hf–Sc_Hf(0)", "centre": "attractive", "energy_released_eV": {"HSE06": 5.04, "DD-r²SCAN": 5.5, "HISS": 5.45, "r²SCAN": 4.59}, "barrier_on_the_curves_eV": {"DD-r²SCAN": "over 2.5", "HISS": "over 2.5"}, "Marcus's_barrier_eV": {"HSE06": "over 2.5", "DD-r²SCAN": "over 2.5", "HISS": "over 2.5", "r²SCAN": "over 2.5"}, "emitted_light_eV": {"HSE06": 3.56, "DD-r²SCAN": 3.98, "HISS": 3.83, "r²SCAN": 3.48}, "its_width_at_0_K_eV": {"HSE06": 0.62, "DD-r²SCAN": 0.63, "HISS": 0.64, "r²SCAN": 0.59}, "doubts_on_the_cross_section": "In HSE06 the capture releases over three times its relaxation energy, where one vibration gives far too little, and other routes usually take over. An attractive centre often captures much faster through its hydrogen-like states.", "direct_multiphonon_cross_section_at_300_K_cm²": {"HSE06": "under 1e-24", "DD-r²SCAN": "under 1e-24", "HISS": "under 1e-24", "r²SCAN": "under 1e-24"}, "in_HSE06": {"coupling_eV_per_u½Å": 0.0049, "coupling_taken_at": "La_Hf–Sc_Hf(+1)", "Sommerfeld_factor_at_300_K": 10.0}}, "hole_capture": {"reaction": "La_Hf–Sc_Hf(0) + h⁺ → La_Hf–Sc_Hf(+1)", "centre": "neutral", "energy_released_eV": {"HSE06": 0.68, "DD-r²SCAN": 1.08, "HISS": 1.13, "r²SCAN": 0.0}, "barrier_rests_on_an_extended_curve_in": "HSE06, DD-r²SCAN and r²SCAN", "barrier_on_the_curves_eV": {"HSE06": 0.07, "DD-r²SCAN": 0.01, "HISS": 0.02}, "Marcus's_barrier_eV": {"HSE06": 0.08, "DD-r²SCAN": 0.02, "HISS": 0.03, "r²SCAN": 0.25}, "absorbed_light_that_frees_the_carrier_eV": {"HSE06": 2.16, "DD-r²SCAN": 2.6, "HISS": 2.74, "r²SCAN": 1.1}, "direct_multiphonon_cross_section_at_300_K_cm²": {"HSE06": 1.2e-16, "DD-r²SCAN": 8.4e-16, "HISS": 6e-16, "r²SCAN": 1.1e-19}, "its_range_among_the_hybrids_in_decades": 0.8, "in_HSE06": {"coupling_eV_per_u½Å": 0.0069, "coupling_taken_at": "La_Hf–Sc_Hf(+1)", "Sommerfeld_factor_at_300_K": 1.0, "coefficient_at_300_K_cm³_per_s": 8.2e-10, "cross_section_cm²": {"150 K": 1e-16, "450 K": 1.4e-16}, "its_activation_energy_near_300_K_eV": 0.01}}, "agreement_between_methods": {"the_level_lies": {"in the gap's lower half": "HSE06, DD-r²SCAN and HISS", "outside the gap": "r²SCAN"}, "the_lower_barrier_on_the_curves_is": {"the hole's": "HSE06, DD-r²SCAN, HISS and r²SCAN"}, "the_electron's_capture_is": {"inverted": "HSE06, DD-r²SCAN, HISS and r²SCAN"}, "the_hole's_capture_is": {"not inverted": "HSE06, DD-r²SCAN, HISS and r²SCAN"}, "range_of_λ_among_the_hybrids_as_percent_of_its_mean": 13}, "atoms_in_HSE06": {"orbital_that_takes_the_carrier": "By Löwdin's projections at x = 0.5 and one k-point, which can make like atoms differ, it has 48% on O1 (mostly p) and 28% on O2 (mostly p), and 3% on the half of the atoms that is furthest from the defect.", "bonds_and_near_distances_that_change_most_Å_from_+1_to_0": ["Hf3–O2 2.540 → 2.268", "O1–Sc1 2.237 → 2.084", "O1–La1 2.717 → 2.565", "O1–O2 1.303 → 1.438", "O3–Sc1 2.041 → 2.120", "Hf2–O13 2.070 → 2.131"], "columns": "atom | place at x = 0, in Å from the defect's middle | move to x = 1, in Å | moments at x = 0 and 1, in μB | Bader charges likewise", "nearest_atoms": ["O1 | -0.40 -0.99 0.38 | 0.02 0.11 -0.03 | 0.50 0.00 | -0.36 -0.70", "Sc1 | 1.64 -1.04 -0.54 | -0.12 -0.04 0.05 | 0.01 0.00 | 2.13 2.13", "La1 | -1.41 1.49 -0.10 | 0.02 -0.05 0.00 | 0.01 0.00 | 2.18 2.19", "O2 | -0.32 -2.00 -0.44 | -0.10 0.06 -0.17 | 0.37 0.00 | -0.49 -0.79", "O3 | 2.98 0.17 -1.48 | -0.04 -0.02 0.02 | 0.00 0.00 | -1.40 -1.41", "O4 | 2.47 -2.53 -1.68 | -0.02 -0.01 0.01 | 0.00 0.00 | -1.40 -1.40", "O5 | 2.05 -2.46 0.96 | 0.00 -0.02 0.01 | 0.00 0.00 | -1.40 -1.40", "O6 | 0.47 -0.16 -2.07 | 0.00 0.03 -0.07 | 0.00 0.00 | -1.40 -1.39", "O7 | 2.28 0.14 1.12 | 0.01 -0.01 0.03 | 0.00 0.00 | -1.43 -1.42", "O8 | -0.33 3.29 -0.78 | 0.01 -0.02 -0.01 | 0.00 0.00 | -1.35 -1.35", "O9 | -2.33 -0.03 -1.56 | -0.04 0.01 -0.01 | 0.00 0.00 | -1.39 -1.39", "O10 | -0.69 2.26 1.99 | 0.01 0.01 0.00 | 0.00 0.00 | -1.36 -1.36", "Hf1 | 1.01 1.27 2.36 | 0.00 -0.01 0.00 | 0.00 0.00 | 2.71 2.71", "O11 | -2.71 2.69 -1.73 | 0.00 0.00 0.00 | 0.00 0.00 | -1.39 -1.40", "O12 | -0.24 -0.30 2.84 | -0.01 0.04 0.05 | 0.02 0.00 | -1.35 -1.36", "Hf2 | -1.67 -3.73 0.06 | 0.04 0.07 -0.04 | 0.00 0.00 | 2.76 2.77", "Hf3 | -1.16 -1.33 -2.74 | 0.01 -0.02 0.07 | 0.01 0.00 | 2.76 2.77", "O13 | -2.67 -5.14 1.21 | 0.02 0.02 -0.01 | 0.00 0.00 | -1.40 -1.40"]}, "curves_in_HSE06": {"columns": "x | Q in u½Å | the cell's energy in eV above its own minimum, of La_Hf–Sc_Hf(+1) | of La_Hf–Sc_Hf(0). Brackets mark a point that the curve leaves out, as one charge's electrons are changing their state there or before it, and a dash one that wasn't obtained.", "points": ["-1.51 | -4.07 | 2.595 | 7.056", "-1.11 | -3.00 | 1.401 | 5.101", "-0.74 | -1.98 | 0.606 | 3.499", "-0.37 | -1.00 | 0.150 | 2.209", "0.00 | 0.00 | 0.000 | 1.194", "0.25 | 0.67 | 0.066 | 0.679", "0.50 | 1.35 | 0.251 | 0.305", "0.75 | 2.02 | 0.526 | 0.077", "1.00 | 2.70 | (0.731) | 0.000", "1.34 | 3.61 | (0.864) | 0.146", "1.68 | 4.53 | (1.305) | 0.611", "2.02 | 5.45 | (2.083) | 1.414", "2.37 | 6.38 | (3.260) | 2.618"]}, "host_crystal": {"primitive_cell_Å": ["5.1136 0.0000 -0.0068", "0.0000 5.1816 0.0000", "-0.8647 0.0000 5.2237"], "supercell_matrix": [[-1, 2, -1], [1, 2, 1], [2, -1, -1]], "nearest_image_Å": 12.4, "means_over_directions_in_r²SCAN": {"optical_permittivity": 4.55, "static_permittivity": 17.6, "mean_longitudinal_optical_phonon_meV": 83}, "masses_of_one_band_and_valley_in_HSE06": {"electron": {"density_of_states": 1.6, "harmonic_mean": 1.3}, "hole": {"density_of_states": 3.1, "harmonic_mean": 2.7}}}, "notes_on_the_results": {"notes_with_values_in_HSE06_unless_they_name_another_method": ["The search for starts, in HSE06 or r²SCAN, met a state a little under its own lowest La_Hf–Sc_Hf(+1), at this charge or another, in which the host had rearranged further or another defect had formed. That state wasn't taken as a start.", "In r²SCAN the level lies outside the gap, so one of the two charges would give up its carrier to a band."]}, "run_times": ["HSE06 relaxation and search for lower electronic states in our DFT code, 3 runs (144 atoms): 30 to 36 s each on one H100.", "HSE06 in our DFT code: both charges' relaxations, the points of both curves, and the searches for lower electronic states (144 atoms): 263 s on one H100.", "HSE06 relaxation of the perfect supercell, and band edges in the primitive cell, in our DFT code (144 atoms): 19 s on one H200.", "HSE06 electron–phonon couplings with the band edges in our DFT code (144 atoms): 123 s on one H100.", "DD-r²SCAN in our DFT code: both charges' relaxations, the points of both curves, and the searches for lower electronic states (144 atoms): 323 s on one H100.", "DD-r²SCAN relaxation of the perfect supercell, and band edges in the primitive cell, in our DFT code (144 atoms): 17 s on one H200.", "HISS in our DFT code: both charges' relaxations, the points of both curves, and the searches for lower electronic states (144 atoms): 281 s on one H100.", "HISS relaxation of the perfect supercell, and band edges in the primitive cell, in our DFT code (144 atoms): 49 s on one H200.", "r²SCAN in our DFT code: both charges' relaxations, the points of both curves, and the searches for lower electronic states (144 atoms): 1,716 s on 32 vCPUs (AMD EPYC 9755).", "r²SCAN relaxation of the perfect supercell, and band edges in the primitive cell, in our DFT code (144 atoms): 20 s on 32 vCPUs (AMD EPYC)."]}